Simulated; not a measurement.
{"formula": "NaLiCoBr4", "space_group": "I-4", "property": "refractive index and optical absorption", "method": {"name": "r²SCAN+U+rVV10 by independent particles, moved to HSE06's gap, without excitons, local fields, phonons or spin–orbit coupling", "program": "dft", "known_error": "We have no test on magnets, and in our tests on 54 other crystals with direct gaps over 1.2 eV, it missed the refractive index measured below the gap by 3% on average."}, "notes": ["In a magnet one shift for all transitions is crude, and those within an ion's own shell, which colour many such crystals, are missing.", "The onsets share the error of HSE06's gap. In our tests on 44 magnetic insulators of 3d metals, HSE06 missed the measured gap, mostly an edge of absorption, by 0.7 eV on average, and was usually too wide.", "Coordinates of k are in the reciprocal axes of the conventional cell.", "The remaining notes are on the crystal's structure and ground state.", "In our tests on five chlorides and bromides, the gap in r²SCAN with a U was up to 1.5 eV too narrow.", "r²SCAN+U+rVV10 can choose the wrong magnetic order, or give one to a crystal that really has none."], "caution": "The crystal's structure or ground state is in some doubt; see the notes after the results.", "structure": {"cell": {"a": 6.711, "c": 8.945}, "sites": [["Na", "2a", 0, 0, 0], ["Li", "2b", 0, 0, 0.5], ["Co", "2c", 0, 0.5, 0.25], ["Br", "8g", 0.212, 0.2487, 0.3637]], "relaxed_in": "r²SCAN+U+rVV10 (U = 2.3 eV on Co)", "starting_structure": "a calculated one from the Alexandria database"}, "values": {"refractive_index_at_long_wavelengths": 1.72, "electronic_permittivity": 2.95, "refractive_index_at_589_nm": 1.75, "refractive_index_at_589_nm_by_polarisation": {"across c": 1.77, "along c": 1.71}, "birefringence_at_long_wavelengths": 0.054, "birefringence_at_589_nm": 0.06, "abbe_number": 31, "onset_of_direct_absorption_at_1_per_μm_eV": 4.4, "onset_above_band_gap_eV": 0.31, "onset_of_direct_absorption_at_10_per_μm_eV": 4.46, "direct_absorption_at_589_nm_per_μm": 0, "efficiency_of_an_ideal_solar_cell_0.5_μm_thick_by_direct_absorption_percent": 0.0}, "ground_state": {"method": "r²SCAN+U+rVV10", "program": "dft", "energy_above_hull_meV_per_atom": 65, "magnetic_order": "ferromagnetic", "kind_of_order_is_decided_in_this_method": false}, "notes_on_the_results": {"notes": ["Every transition is moved up by 0.96 eV, which makes the least direct gap 4.39 eV, as in HSE06. The band gap in HSE06 is 4.09 eV, and without a phonon or the flip of a spin nothing is absorbed between the two.", "The transition across r²SCAN+U+rVV10's least direct gap, at the zone-boundary point k = (0.5, 0.5, 0), is weak: its Kane energy 2|p|²/m is 0.10 eV, as a mean over polarisations (0.15 across c and 0.00 along c). The first transition at that point whose mean Kane energy is 1 eV or more lies 3.01 eV higher. But absorption is strong just above that gap, so the transition across the least direct gap doesn't describe the edge.", "The polarisations' onsets lie close together: their spread, from where one reaches 1 per μm to where all do, is 0.04 eV.", "Up to 11 eV, the mean ε₂, smoothed by 0.1 eV, has peaks of 0.92 at 5.0 eV, 2.6 at 7.6 eV and 4.5 at 9.9 eV.", "The remaining notes are on the crystal's structure and ground state.", "The magnetic order is undecided, since the lowest states are too close to rank with confidence.", "The gap depends on the order: in r²SCAN+U+rVV10 and on the same k-points, another state, with opposed spins and no net moment, has a gap that is 0.09 eV wider."]}, "run_times": {"this_property": ["HSE06 single point with band energies (7 atoms, 3×3×3 k-mesh, bands at 6 k-points, spin-polarised): 32 s on 16 vCPUs (Intel Xeon).", "r²SCAN+U+rVV10 single point with independent-particle optics (7 atoms, 192 k-points, 72 bands, k·p interpolation between the k-points, spin-polarised): 2.1 min on 4 vCPUs (Intel Xeon).", "r²SCAN+U+rVV10 single point with independent-particle optics (7 atoms, 192 k-points, 1 k-point for the optics, 21 empty bands, spin-polarised): 2.5 min on 4 vCPUs (Intel Xeon).", "Together these used 27 vCPU-minutes."]}}